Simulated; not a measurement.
{"formula": "K2BaCaCl6", "space_group": "P2_1/c", "property": "effective masses", "method": {"name": "r²SCAN+rVV10 without spin–orbit coupling or phonons, as the bare bands' conductivity masses, averaged over each edge's carriers at 300 K", "program": "The DFT code and BoltzTraP2 26.3.1", "known_error": "We have no test on bands as narrow as its holes', whose masses depend strongly on the functional, and whose real carriers often hop as small polarons, while in our tests the electrons' masses of 12 semiconductors were 8% off HSE06's."}, "notes": ["A carrier's mass is the harmonic mean over directions.", "The distance to the next band is the least at one k-point, among the states within 0.1 eV of the edge.", "Coordinates of k are in the reciprocal axes of the conventional cell.", "The remaining notes are on the crystal's structure and ground state.", "The gap of a halide in r²SCAN+rVV10 is typically 25 to 35% too narrow, by our tests."], "structure": {"cell": {"a": 7.336, "b": 7.903, "c": 12.882, "beta": 124}, "sites": [["K", "4e", 0.2828, 0.0821, 0.7517], ["Ba", "2a", 0, 0, 0], ["Ca", "2d", 0.5, 0, 0.5], ["Cl", "4e", 0.1301, 0.0554, 0.2664], ["Cl", "4e", 0.2674, 0.6799, 0.0671], ["Cl", "4e", 0.4037, 0.2064, 0.0727]], "relaxed_in": "r²SCAN+rVV10", "starting_structure": "a calculated one from the Alexandria database"}, "values": {"electron_mass_mₑ": 0.45, "electron_masses_by_direction_mₑ": {"along b": 0.43, "at 3° from the normal to the bc plane": 0.45, "at 3° from c": 0.46}, "electron_density_of_states_mass_mₑ": 0.44, "effective_density_of_conduction_states_at_300_K_per_cm3": 7.3e+18, "conduction_bottom_at": "Γ", "distance_to_the_next_conduction_band_eV": 0.42, "hole_mass_mₑ": 5.6, "hole_masses_by_direction_mₑ": {"normal to the ab plane": 2.5, "along b": 14, "along a": 15}, "hole_density_of_states_mass_mₑ": 7.8, "effective_density_of_valence_states_at_300_K_per_cm3": 5.5e+20, "valence_top_at": "zone-boundary point k = (0.5, 0, 0)", "distance_to_the_next_valence_band_eV": 0.0}, "ground_state": {"method": "r²SCAN+rVV10", "program": "dft", "energy_above_hull_meV_per_atom": 53, "magnetic_order": "none"}, "run_times": {"this_property": ["r²SCAN+rVV10 single point with band energies, 6 runs (20 atoms, 18 k-points): from 14 s (bands at 5 k-points) to 65 s (bands at 320 k-points) on 16 vCPUs (Intel Xeon), summing to 3.4 min.", "BoltzTraP2, band interpolation and Boltzmann transport (20 atoms, 18 bands, 485 irreducible k-points): 15 s on 4 vCPUs (Intel Xeon).", "Together these used 55 vCPU-minutes."]}}